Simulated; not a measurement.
{"formula": "InP", "space_group": "F-43m", "property": "a dopant's or impurity's charge states, levels and formation energy", "of": {"defect": "Nb on In's site"}, "series": ["Guests on In's site in InP (F-43m)", "Nb on In's site in different crystals"], "results": {"r²SCAN+rVV10": {"method": {"name": "r²SCAN+rVV10 supercell at one k-point, searched from several starting structures in PBEsol, corrected for its size, and set against HSE06's band edges, with the energies of the states that are stable or nearly so from a larger supercell of 128 atoms at four k-points", "program": "VASP 6.6.1 for the supercells and the alignment of the band edges, and our DFT code for the host's permittivities, gap in HSE06 and competing phases, with our own scripts for the search, the relaxations and the size correction", "known_error": "As it's run here, against 33 measured levels of 4d and 5d metals on a site (21 in Si or Ge), this method was 0.18 eV off on average, or 14% of the gap (35% at worst), and mostly too high, where guessing mid-gap is 26% off. Any that it didn't find in the gap (5) count as at its edge. That passed our mark. The tests of the method as it's run here weren't blind: the calculation, and our rules for which values count, were refined after results on those cases had been seen, though nothing was fitted to them. Formation energies were checked only for 8 interstitial 3d metals in Si, and were 0.43 eV (16%) from measured ones on average, and mostly too low.", "formation_energies": "They are VASP's, all raised by 0.01 eV, which is our DFT code's difference from it on single points at a charge of 0, each with its own elements. That is because VASP's PAW files here are lighter."}, "values": {"host_band_gap_in_HSE06_eV": 1.42, "stable_charges": [2, 1, 0], "transition_levels": [{"charges": "+2/+1", "above_valence_band_eV": 0.33, "below_conduction_band_eV": 1.09}, {"charges": "+1/0", "above_valence_band_eV": 0.66, "below_conduction_band_eV": 0.76}], "formation_energy_with_fermi_level_at_valence_band_top_eV": {"+2": 1.55, "+1": 1.87, "0": 2.53, "-1": 4.45}, "formation_energy_with_fermi_level_in_mid_gap_eV": 2.53, "growth_for_these_energies": {"favours_the_defect": "most", "chemical_potentials_from_elements_at_0_K_eV": {"Nb": -1.54, "In": 0.0}, "in_equilibrium_with": ["solid NbP from the Materials Project"]}, "unpaired_electrons": {"+2": 0, "+1": 1, "0": 2}}, "bader_charges": {"method": "Bader's partition of r²SCAN+rVV10's density in our DFT code, on VASP's structures and spins, in units of e. They are usually much smaller than formal charges.", "by_the_cell's_charge": {"+2": {"guest": 1.61, "atom_that_it_replaces": 0.97, "nearest_neighbours": [{"element": "P", "count": 4, "mean_charge": -1.01, "in_the_perfect_crystal": -0.97}]}, "+1": {"guest": 1.5, "atom_that_it_replaces": 0.97, "nearest_neighbours": [{"element": "P", "count": 4, "mean_charge": -1.04, "in_the_perfect_crystal": -0.97}]}, "0": {"guest": 1.36, "atom_that_it_replaces": 0.97, "nearest_neighbours": [{"element": "P", "count": 4, "mean_charge": -1.05, "in_the_perfect_crystal": -0.97}]}}}, "second_code": {"method": "Our DFT code repeated the stable states in r²SCAN+rVV10 as single points on VASP's structures and spins, with its own PAW files and its own energies of the elements. It then searched each for a lower electronic state, with the spin free and the atoms held. The structures, the band edges, any change in a larger supercell and any hydrogen-like estimate are taken from the first calculation, so those aren't checked.", "levels_above_valence_band": {"(+2/+1)": {"VASP_eV": 0.33, "dft_eV": 0.33, "difference_as_percent_of_the_gap": 0.1}, "(+1/0)": {"VASP_eV": 0.66, "dft_eV": 0.66, "difference_as_percent_of_the_gap": 0.2}}, "formation_energy_from_the_elements_in_mid_gap": {"VASP_eV": 0.98, "dft_eV": 0.99, "difference_as_percent": 0.5}, "search_by_charge": {"+2": "It found no state more than 0.05 eV lower.", "+1": "It found no state more than 0.05 eV lower.", "0": "It found no state more than 0.05 eV lower."}}, "g0w0": {"method": "Our DFT code ran G₀W₀ from r²SCAN, without spin–orbit coupling, on the host's own cell, with a k-mesh of 4×4×4, and on the defect's closed shells, with the supercell's 54 sites and one k-point. A closed shell's quasiparticle gives the level with the atoms held, and our own code corrects that for the cell's size, taking its charge as a point. VASP's energy of the relaxation that follows is added where an electron leaves, and subtracted where one arrives. A level that takes several electrons at once is the mean of its steps. These levels weren't converged in the cell's size or checked against measurements, and a d or f level can depend strongly on the functional from which G₀W₀ starts.", "host's_gap_eV": 1.41, "levels": {"(+2/+1)": {"r²SCAN+rVV10's_level_as_percent_of_HSE06's_gap": 23, "G₀W₀'s_level_above_its_valence_band_eV": 0.46, "as_percent_of_its_gap": 33, "steps": [{"from_charge": 2, "to_charge": 1, "G₀W₀'s_level_with_the_atoms_held_eV": 0.57, "r²SCAN+rVV10's_relaxation_energy_eV": 0.14, "change_in_a_larger_supercell_eV": 0.03}]}}}}, "HSE06": {"method": {"name": "HSE06 supercell at one k-point, with the atoms relaxed from where r²SCAN+rVV10 left them after a search in PBEsol, and corrected for its size, with r²SCAN+rVV10's changes of energy in a larger supercell of 128 atoms at four k-points", "program": "Our DFT code, after the semilocal runs in VASP 6.6.1, with our own scripts for the search, the relaxations and the size correction", "known_error": "As it's run here, against 33 measured levels of 4d and 5d metals on a site (21 in Si or Ge), this method was 0.12 eV off on average, or 10% of the gap (32% at worst), and mostly too high, where guessing mid-gap is 26% off. Any that it didn't find in the gap (6) count as at its edge. That passed our mark. The tests of the method as it's run here weren't blind: the calculation, and our rules for which values count, were refined after results on those cases had been seen, though nothing was fitted to them."}, "values": {"host_band_gap_eV": 1.42, "stable_charges": [2, 1, 0], "transition_levels": [{"charges": "+2/+1", "above_valence_band_eV": 0.2, "below_conduction_band_eV": 1.22}, {"charges": "+1/0", "above_valence_band_eV": 0.6, "below_conduction_band_eV": 0.81}]}}, "DD-RSH-CAM": {"method": {"name": "DD-RSH-CAM supercell at one k-point, with the atoms relaxed from where r²SCAN+rVV10 left them after a search in PBEsol, and corrected for its size, with r²SCAN+rVV10's changes of energy in a larger supercell of 128 atoms at four k-points", "program": "Our DFT code, after the semilocal runs in VASP 6.6.1, with our own scripts for the search, the relaxations and the size correction", "known_error": "As it's run here, against 31 measured levels of 4d and 5d metals on a site (21 in Si or Ge), this method was 0.17 eV off on average, or 13% of the gap (32% at worst), and mostly too high, where guessing mid-gap is 25% off. Any that it didn't find in the gap (6) count as at its edge. That passed our mark. It gave no value for 2 more. The tests of the method as it's run here weren't blind: the calculation, and our rules for which values count, were refined after results on those cases had been seen, though nothing was fitted to them."}, "values": {"host_band_gap_eV": 1.45, "stable_charges": [2, 1, 0], "transition_levels": [{"charges": "+2/+1", "above_valence_band_eV": 0.25, "below_conduction_band_eV": 1.21}, {"charges": "+1/0", "above_valence_band_eV": 0.62, "below_conduction_band_eV": 0.83}], "capture_of_a_carrier": {"check_of_the_relaxation_energy": {"method": "r²SCAN+rVV10 in VASP, on its own structures, corrected for each cell's size", "in_the_first_supercell_at_one_k_point_eV": 0.15, "in_128_atoms_with_four_k_points_eV": 0.13}, "charge_before": 1, "captures": "electron", "zero_phonon_line_eV": 0.83, "relaxation_energy_eV": 0.15, "mean_phonon_energy_meV": 35, "huang_rhys_factor": 4.2, "classical_barrier_to_nonradiative_capture_eV": 0.8, "emission_peak_if_radiative_eV": 0.69, "emission_width_at_300_K_eV": 0.22}}}}, "formation_energy_from_the_elements_in_mid_gap": {"about": "The guest comes from its element at 0 K, and any atom that it replaces returns to its own, so no compound limits their chemical potentials. The Fermi level is in the middle of HSE06's gap, and each method has its own lowest charge there. The elements have r²SCAN's structures and magnetic orders in each method, but for weak moments and moves worth under 0.05 eV, and any change that r²SCAN found in a larger supercell is added in each. Unless it's noted otherwise, the r²SCAN and rev-vdW-DF2 values are VASP's, shifted by our DFT code's difference from it on single points in r²SCAN. The HSE06 value comes from the same code and supercells as its levels, with no dispersion forces. The rev-vdW-DF2 value comes from single points in VASP on r²SCAN's structures and spins, at each charge within 0.5 eV of the lowest in r²SCAN. HSE06's and rev-vdW-DF2's formation energies haven't been checked against measurements. The charge in mid-gap is 0 in r²SCAN+rVV10, 0 in HSE06, +1 in rev-vdW-DF2. HSE06's value rests on elemental Nb, and a hybrid is poorly suited to a metal with partly filled d bands.", "r²SCAN+rVV10": {"program": "VASP, shifted towards our DFT code", "charge": 0, "energy_eV": 0.99}, "HSE06": {"program": "our DFT code", "charge": 0, "energy_eV": 0.89, "by_charge_with_fermi_level_at_valence_band_top_eV": {"+2": 0.09, "+1": 0.29, "0": 0.89}}, "rev-vdW-DF2": {"program": "VASP, shifted towards our DFT code", "charge": 1, "energy_eV": 1.05}, "agreement": {"on_the_sign": "they agree", "spread_eV": 0.16, "spread_as_percent_of_the_mean_size": 16}}, "explaining_quantities": {"about": "These are for the first supercell, and the charges that came out stable, except those whose energy is only an estimate. Each functional relaxes from the last one's structure, and stops once it's predicted to gain under 8 meV more (16 in r²SCAN, after its first step), so distances may be a few hundredths of an Å off its own minimum, or still the last one's. One k-point can split bonds that should be equal, by as much as 6% for a soft centre in a narrow gap, and so a splitting of that size doesn't show a real distortion. A guest's move off its site may be false too. Orbitals are Kohn–Sham ones at the supercell's one k-point, which misses the band edges, and count from that functional's own valence-band top with no correction for the cell's charge, so they aren't transition levels. The nearest atoms needn't all be bonded.", "host_band_edges_on_r²SCAN+rVV10's_structure_with_the_mean_potentials_aligned": {"r²SCAN+rVV10": {"valence_band_top_eV": 0.0, "conduction_band_bottom_eV": 1.06}, "HSE06": {"valence_band_top_eV": -0.24, "conduction_band_bottom_eV": 1.18}}, "host_static_permittivity_in_r²SCAN_principal_values": [12.5, 12.5, 12.5], "r²SCAN+rVV10": {"moments_and_shares": "within VASP's atomic spheres", "nearest_atoms_of_the_replaced_atom_Å": {"P": [2.54, 2.55, 2.55, 2.55]}, "by_charge": {"+2": {"nearest_atoms_Å": {"P": [2.41, 2.42, 2.44, 2.44]}, "guest_off_its_site_Å": 0.06, "largest_move_of_a_host_atom_Å": 0.18, "the_cell's_moment_μB": 0, "highest_filled_orbital": {"eV": -0.24, "percent_on_the_guest": 3}, "lowest_empty_orbital": {"eV": 0.58, "percent_on_the_guest": 66}}, "+1": {"nearest_atoms_Å": {"P": [2.45, 2.45, 2.46, 2.46]}, "guest_off_its_site_Å": 0.06, "largest_move_of_a_host_atom_Å": 0.14, "the_cell's_moment_μB": 1, "moment_on_the_guest_μB": 0.67, "highest_filled_orbital": {"eV": 0.28, "percent_on_the_guest": 65}, "lowest_empty_orbital": {"eV": 0.65, "percent_on_the_guest": 68}}, "0": {"nearest_atoms_Å": {"P": [2.47, 2.47, 2.48, 2.48]}, "guest_off_its_site_Å": 0.05, "largest_move_of_a_host_atom_Å": 0.09, "the_cell's_moment_μB": 2, "moment_on_the_guest_μB": 1.23, "highest_filled_orbital": {"eV": 0.5, "percent_on_the_guest": 68}, "lowest_empty_orbital": {"eV": 1.67, "percent_on_the_guest": 43}}}}, "HSE06": {"moments_and_shares": "Hirshfeld's and Voronoi's, in our DFT code", "nearest_atoms_of_the_replaced_atom_Å": {"P": [2.54, 2.55, 2.55, 2.55]}, "by_charge": {"+2": {"nearest_atoms_Å": {"P": [2.39, 2.4, 2.42, 2.42]}, "guest_off_its_site_Å": 0.07, "largest_move_of_a_host_atom_Å": 0.21, "the_cell's_moment_μB": 0, "highest_filled_orbital": {"eV": -0.3, "percent_on_the_guest": 2}, "lowest_empty_orbital": {"eV": 1.01, "percent_on_the_guest": 48}}, "+1": {"no_atom_moved_in_this_functional": true, "nearest_atoms_Å": {"P": [2.45, 2.45, 2.46, 2.46]}, "guest_off_its_site_Å": 0.06, "largest_move_of_a_host_atom_Å": 0.14, "the_cell's_moment_μB": 1, "moment_on_the_guest_μB": 0.79, "highest_filled_orbital": {"eV": 0.07, "percent_on_the_guest": 45}, "lowest_empty_orbital": {"eV": 1.16, "percent_on_the_guest": 51}}, "0": {"nearest_atoms_Å": {"P": [2.47, 2.47, 2.48, 2.49]}, "guest_off_its_site_Å": 0.05, "largest_move_of_a_host_atom_Å": 0.1, "the_cell's_moment_μB": 2, "moment_on_the_guest_μB": 1.48, "highest_filled_orbital": {"eV": 0.32, "percent_on_the_guest": 50}, "lowest_empty_orbital": {"eV": 2.1, "percent_on_the_guest": 30}}}}, "DD-RSH-CAM": {"moments_and_shares": "Hirshfeld's and Voronoi's, in our DFT code", "nearest_atoms_of_the_replaced_atom_Å": {"P": [2.54, 2.55, 2.55, 2.55]}, "by_charge": {"+2": {"nearest_atoms_Å": {"P": [2.38, 2.39, 2.41, 2.41]}, "guest_off_its_site_Å": 0.08, "largest_move_of_a_host_atom_Å": 0.22, "the_cell's_moment_μB": 0, "highest_filled_orbital": {"eV": -0.29, "percent_on_the_guest": 2}, "lowest_empty_orbital": {"eV": 1.15, "percent_on_the_guest": 47}}, "+1": {"nearest_atoms_Å": {"P": [2.44, 2.44, 2.44, 2.44]}, "guest_off_its_site_Å": 0.07, "largest_move_of_a_host_atom_Å": 0.16, "the_cell's_moment_μB": 1, "moment_on_the_guest_μB": 0.79, "highest_filled_orbital": {"eV": -0.01, "percent_on_the_guest": 42}, "lowest_empty_orbital": {"eV": 1.25, "percent_on_the_guest": 49}}, "0": {"nearest_atoms_Å": {"P": [2.46, 2.46, 2.48, 2.48]}, "guest_off_its_site_Å": 0.06, "largest_move_of_a_host_atom_Å": 0.1, "the_cell's_moment_μB": 2, "moment_on_the_guest_μB": 1.49, "highest_filled_orbital": {"eV": 0.22, "percent_on_the_guest": 48}, "lowest_empty_orbital": {"eV": 2.21, "percent_on_the_guest": 29}}}}}, "structure": {"host": {"relaxed_in": "r²SCAN+rVV10", "relaxed_by": "our DFT code", "cell": {"a": 5.886}, "sites": [["In", "4a", 0, 0, 0], ["P", "4c", 0.25, 0.25, 0.25]], "starting_structure": "a measured one from the Crystallography Open Database"}, "defect_in_r²SCAN+rVV10": {"supercell_vectors_Å": [[-8.829, 0.0, 8.829], [0.0, 8.829, 8.829], [-8.829, 8.829, 0.0]], "the_16_nearest_atoms_from_the_guest_by_charge_Å": {"+2": [["P", -1.37, 1.44, -1.36], ["P", 1.37, 1.46, 1.36], ["P", 1.42, -1.36, -1.44], ["P", -1.44, -1.36, 1.42], ["In", 2.96, -2.9, 0.03], ["In", 0.03, -2.91, 2.96], ["In", -0.05, -2.9, -2.98], ["In", -2.98, -2.91, -0.05], ["In", 2.95, 0.03, 2.95], ["In", -2.98, 0.11, 2.96], ["In", 2.96, 0.11, -2.98], ["In", -2.97, 0.03, -2.97], ["In", -0.06, 3.03, 2.95], ["In", 2.96, 3.03, -0.07], ["In", 0.04, 3.03, -2.97], ["In", -2.97, 3.03, 0.05]], "+1": [["P", -1.4, 1.47, -1.38], ["P", 1.39, 1.48, 1.38], ["P", 1.46, -1.38, -1.42], ["P", -1.47, -1.37, 1.41], ["In", 0.01, -2.89, 2.94], ["In", -0.03, -2.89, -2.96], ["In", 2.97, -2.91, 0.02], ["In", -2.98, -2.9, -0.03], ["In", 2.94, 0.05, 2.94], ["In", 2.94, 0.09, -2.96], ["In", -2.95, 0.05, -2.95], ["In", -2.96, 0.09, 2.95], ["In", 2.93, 3.01, -0.04], ["In", -2.94, 3.01, 0.03], ["In", -0.04, 3.02, 2.95], ["In", 0.02, 3.02, -2.96]], "0": [["P", 1.44, -1.4, -1.44], ["P", -1.45, -1.4, 1.43], ["P", 1.41, 1.47, 1.41], ["P", -1.42, 1.47, -1.42], ["In", 2.94, -2.9, 0.0], ["In", 0.0, -2.9, 2.94], ["In", -0.01, -2.9, -2.95], ["In", -2.95, -2.9, -0.01], ["In", 2.94, 0.05, 2.94], ["In", -2.94, 0.05, 2.93], ["In", 2.94, 0.05, -2.94], ["In", -2.94, 0.05, -2.94], ["In", 2.93, 2.99, -0.01], ["In", -0.01, 2.99, 2.93], ["In", -2.94, 2.98, 0.0], ["In", 0.0, 2.98, -2.94]]}}}, "notes": {"on all the methods": ["Charges from +2 to −4 were calculated, in a supercell of 54 atoms whose images lie 12.5 Å apart. There, at one mean-value k-point, away from Γ, VASP relaxed 42 defect structures with PBEsol, and then, with r²SCAN+rVV10, the best at each charge that the defect held. A relaxation stops, often at its first step in the second functional, once it is predicted to gain under 4 meV more in the first or 8 meV in the second (16 after its first step), and that gain is counted. One that runs out of steps may have up to 50 meV left. The size correction (after Kumagai and Oba) uses a static permittivity of 12.5. Of the structures in PBEsol, 12 began from random distortions, at charges of +2, +1 and 0. Where PBEsol left other forms near the best there, the lowest few were relaxed in r²SCAN+rVV10 too. That stage found no clearly lower state that is counted.", "Only the nearest neighbours are listed, so longer bonds may be left out.", "Every value leaves out spin–orbit coupling, which in r²SCAN+rVV10 narrows the host's gap by 0.03 eV (3%).", "The host was relaxed with its symmetry kept. On a coarser k-mesh that both codes took, VASP's gap with the supercell's PAW files differs from our DFT code's in HSE06 by −0.004 eV (−0.2%), and in DD-RSH-CAM by −0.016 eV (−1.1%).", "DD-RSH-CAM's share of exact exchange comes from the electronic permittivity in r²SCAN, and wasn't made self-consistent. Fitted to the screening in the random-phase approximation on r²SCAN's bands, its inverse range is 1.20 Å⁻¹.", "The search can still miss a lower structure. In 91 settled defects of a random sample, twelve further random starting structures at each charge that they held lowered the least energy at some Fermi level by over 0.1 eV in 11, in r²SCAN's first supercell. The median of those falls was 0.4 eV (17% of the gap), and the largest 1.9 eV. Counting unstable charges too, 27 of 424 states fell by over 0.1 eV. This record's values include no such further random structures.", "To scale any error here, 0.1 eV is 7.1% of this crystal's gap in HSE06. The tests and other runs of ours that the methods' notes cite mostly used earlier builds of the programs."], "on r²SCAN+rVV10": ["Aligned by the mean electrostatic potential, HSE06's valence-band top lies 0.24 eV below r²SCAN+rVV10's, and its conduction-band bottom 0.12 eV above r²SCAN+rVV10's, whose gap is 1.06 eV with the supercell's settings. Unless it is said below, a deep level stays put while those edges move, so its depth changes by that edge's shift.", "With r²SCAN+rVV10, VASP also relaxed the states that are stable or nearly so in a larger supercell, of 128 atoms whose images lie 16.6 Å apart, and corrected them likewise. That changed their energies by 0.00 eV at +2, +0.03 eV at +1 and +0.04 eV at 0. In that cell they and the perfect crystal were last relaxed with four k-points in place of one, which by itself changed their energies by up to 0.02 eV. The results include those changes, while the structures and the relaxation that follows a capture are the first cell's. Any other charge takes the change of the nearest one that was repeated. Counting from the valence-band top, the first cell alone gave (+2/+1) at 0.30 eV; (+1/0) at 0.65 eV.", "At a charge of +2, it has 4 P at 2.41 to 2.44 Å, where In had 4 P at 2.55 Å. At a charge of +1, with one unpaired electron and 77% of the atoms' spin on one Nb, it has 4 P at 2.45 Å, where In had 4 P at 2.55 Å. At a charge of 0, with two unpaired electrons and 77% of the atoms' spin on one Nb, it has 4 P at 2.48 Å, where In had 4 P at 2.55 Å.", "At a charge of +1 the defect can capture an electron from the conduction-band bottom, which frees 0.76 eV. The atoms then move, by 1.3 amu^½ Å in mass-weighted distance, and give 0.15 eV to phonons, so the emission peaks at 0.61 eV. Of that relaxation, 0.04 eV is the correction for the cell's size, mostly for the ions' polarisation beyond it. The motion and its forces are only those within the cell. By the forces that set off that motion, the phonons' mean energy is 28 meV, and so the Huang–Rhys factor is 5.2. That makes the band 0.15 eV wide at half its height in the cold, and 0.22 eV at 300 K. The two states' parabolas cross 0.63 eV up, which is the classical barrier to capture without light. Any error in HSE06's gap passes into these energies. Stiff modes rule the phonons' mean energy, so the Huang–Rhys factor is a lower bound. This isn't the light of a transition within Nb's own d or f shells, which wasn't calculated. In our tests of an earlier version of this method in GaN, emission peaks were 0.15 to 0.9 eV too low, or 4 to 26% of its gap.", "Where Nb has a partly filled d or f shell, its levels are less sure, since r²SCAN misplaces such a shell.", "With the Fermi level at the valence-band top, the formation energy is 6.81 eV at a charge of −2, 9.59 eV at −3 and 12.55 eV at −4. By these runs those charges are never stable, and in a larger cell the defect may not keep them.", "The chemical potentials rest on energies at 0 K in r²SCAN+rVV10, by our DFT code, of the elements, the host and any competing phases, each relaxed within its symmetry and searched for lower magnetic states in small cells. Those phases were picked from lists of known and predicted crystals by earlier calculations and learned potentials' estimates, so one may have been missed. Unmeasured cells that seem to be only the host with a little of the guest weren't counted.", "The formation energy depends only on the difference between the two chemical potentials, and other pairs may give the same."], "on HSE06": ["Our DFT code then relaxed the perfect cell and seven of the defect's structures in HSE06, on the same lattice but without dispersion forces. The perfect cell's atoms hardly moved. The valence-band top is the perfect cell's highest level, moved by HSE06's step from its k-point to the true top, and the gap of 1.4 eV is HSE06's by our DFT code.", "At each structure's end our DFT code searched for a lower electronic state, with the net spin free. The atoms were held in that search, so it can miss a state that is lower only once they have moved. For the states that count it found none more than 0.03 eV lower.", "With r²SCAN+rVV10, VASP also relaxed the states that are stable or nearly so in a larger supercell, of 128 atoms whose images lie 16.6 Å apart, and corrected them likewise. That changed their energies by 0.00 eV at +2, +0.03 eV at +1 and +0.04 eV at 0. In that cell they and the perfect crystal were last relaxed with four k-points in place of one, which by itself changed their energies by up to 0.02 eV. HSE06 wasn't run in that cell, and its energies at those charges are given the same changes. Any other charge takes the change of the nearest one that was repeated.", "As the Fermi level rises through the gap, the defect's charge goes from +2 to +1, then 0. (+2/+1) lies 0.20 eV above the valence-band top and 1.22 eV below the conduction-band bottom. (+1/0) lies 0.60 eV above the valence-band top and 0.81 eV below the conduction-band bottom. No negative state was found to be stable in the gap.", "Counting from the valence-band top, the study from r²SCAN+rVV10's energies, in the same gap, has (+2/+1) at 0.33 eV; (+1/0) at 0.66 eV.", "At a charge of +2, it has 4 P at 2.39 to 2.42 Å, where In had 4 P at 2.55 Å. At a charge of +1, with one unpaired electron and 78% of the atoms' spin on one Nb, it has 4 P at 2.45 Å, where In had 4 P at 2.55 Å. At a charge of 0, with two unpaired electrons and 74% of the atoms' spin on one Nb, it has 4 P at 2.48 Å, where In had 4 P at 2.55 Å.", "The defect's own relaxation in HSE06 gained 0.01 eV at +2, 0.00 eV at +1, 0.00 eV at 0, 0.01 eV at −1, 0.01 eV at −2, 0.01 eV at −3 and 0.01 eV at −4.", "At a charge of +1 the defect can capture an electron from the conduction-band bottom, which frees 0.81 eV. The atoms then move, by 1.6 amu^½ Å in mass-weighted distance, and give 0.16 eV to phonons, so the emission peaks at 0.65 eV. Of that relaxation, 0.04 eV is the correction for the cell's size, mostly for the ions' polarisation beyond it. The motion and its forces are only those within the cell. By the forces that set off that motion, the phonons' mean energy is 30 meV, and so the Huang–Rhys factor is 5.3. That makes the band 0.16 eV wide at half its height in the cold, and 0.23 eV at 300 K. The two states' parabolas cross 0.67 eV up, which is the classical barrier to capture without light. Any error in HSE06's gap passes into these energies. Stiff modes rule the phonons' mean energy, so the Huang–Rhys factor is a lower bound. This isn't the light of a transition within Nb's own d or f shells, which wasn't calculated. This hybrid's light, as it's calculated here, wasn't checked against measurement.", "Where Nb has a partly filled d or f shell, its levels are less sure, since its starting structures and spins come from semilocal functionals, and a hybrid too can misplace such a shell. That near the valence-band top, and at so high a charge, (+2/+1) may not lie in the gap at all, given the error of the correction for the cell's size."], "on DD-RSH-CAM": ["Our DFT code then relaxed the perfect cell and seven of the defect's structures in DD-RSH-CAM, on the same lattice but without dispersion forces. The perfect cell's atoms hardly moved. The valence-band top is the perfect cell's highest level, moved by DD-RSH-CAM's step from its k-point to the true top, and the gap of 1.5 eV is DD-RSH-CAM's by our DFT code. DD-RSH-CAM's share of exact exchange falls from 100% at short range to 10% at long range, which is the inverse of the crystal's electronic permittivity, and is half way between at 0.4 Å.", "At each structure's end our DFT code searched for a lower electronic state, with the net spin free. The atoms were held in that search, so it can miss a state that is lower only once they have moved. For the states that count it found none more than 0.03 eV lower.", "With r²SCAN+rVV10, VASP also relaxed the states that are stable or nearly so in a larger supercell, of 128 atoms whose images lie 16.6 Å apart, and corrected them likewise. That changed their energies by 0.00 eV at +2, +0.03 eV at +1 and +0.04 eV at 0. In that cell they and the perfect crystal were last relaxed with four k-points in place of one, which by itself changed their energies by up to 0.02 eV. DD-RSH-CAM wasn't run in that cell, and its energies at those charges are given the same changes. Any other charge takes the change of the nearest one that was repeated.", "As the Fermi level rises through the gap, the defect's charge goes from +2 to +1, then 0. (+2/+1) lies 0.25 eV above the valence-band top and 1.21 eV below the conduction-band bottom. (+1/0) lies 0.62 eV above the valence-band top and 0.83 eV below the conduction-band bottom. No negative state was found to be stable in the gap.", "Counting from the valence-band top, the study from r²SCAN+rVV10's energies, in HSE06's gap of 1.4 eV, has (+2/+1) at 0.33 eV; (+1/0) at 0.66 eV. That puts (+2/+1) 1.09 eV and (+1/0) 0.76 eV below HSE06's conduction-band bottom.", "At a charge of +2, it has 4 P at 2.38 to 2.41 Å, where In had 4 P at 2.55 Å. At a charge of +1, with one unpaired electron and 78% of the atoms' spin on one Nb, it has 4 P at 2.44 Å, where In had 4 P at 2.55 Å. At a charge of 0, with two unpaired electrons and 74% of the atoms' spin on one Nb, it has 4 P at 2.47 Å, where In had 4 P at 2.55 Å.", "The defect's own relaxation in DD-RSH-CAM gained 0.01 eV at +2, 0.01 eV at +1, 0.00 eV at 0, 0.01 eV at −1, 0.00 eV at −2, 0.01 eV at −3 and 0.01 eV at −4.", "At a charge of +1 the defect can capture an electron from the conduction-band bottom, which frees 0.83 eV. The atoms then move, by 1.4 amu^½ Å in mass-weighted distance, and give 0.15 eV to phonons, so the emission peaks at 0.69 eV. Of that relaxation, 0.04 eV is the correction for the cell's size, mostly for the ions' polarisation beyond it. The motion and its forces are only those within the cell. By the forces that set off that motion, the phonons' mean energy is 35 meV, and so the Huang–Rhys factor is 4.2. That makes the band 0.17 eV wide at half its height in the cold, and 0.22 eV at 300 K. The two states' parabolas cross 0.80 eV up, which is the classical barrier to capture without light. Any error in DD-RSH-CAM's gap passes into these energies. Stiff modes rule the phonons' mean energy, so the Huang–Rhys factor is a lower bound. This isn't the light of a transition within Nb's own d or f shells, which wasn't calculated. This hybrid's light, as it's calculated here, wasn't checked against measurement.", "Where Nb has a partly filled d or f shell, its levels are less sure, since its starting structures and spins come from semilocal functionals, and a hybrid too can misplace such a shell. That near the valence-band top, and at so high a charge, (+2/+1) may not lie in the gap at all, given the error of the correction for the cell's size."]}, "run_times": ["HSE06 single point, with a search for lower states, in our DFT code (54 atoms): 141 s on 8 vCPUs (AMD EPYC).", "HSE06 relaxation, with a search for lower states, in our DFT code (54 atoms): 51 s on 8 vCPUs (AMD EPYC).", "HSE06 band edges of the host in our DFT code (2 atoms): 5 s on 16 vCPUs (AMD EPYC).", "HSE06 relaxation, with a search for lower states, in our DFT code, 7 runs (54 atoms): 12 to 21 s each on one H200.", "DD-RSH-CAM single point, with a search for lower states, in our DFT code (54 atoms): 185 s on 8 vCPUs (AMD EPYC).", "DD-RSH-CAM relaxation, with a search for lower states, in our DFT code (54 atoms): 76 s on 8 vCPUs (AMD EPYC).", "DD-RSH-CAM band edges of the host in our DFT code (2 atoms): 6 s on 16 vCPUs (AMD EPYC).", "DD-RSH-CAM relaxation, with a search for lower states, in our DFT code, 7 runs (54 atoms): 19 to 44 s each on one H200.", "HSE06 single point, with a search for lower states, in our DFT code (54 atoms): 11 s on one H200.", "DD-RSH-CAM single point, with a search for lower states, in our DFT code (54 atoms): 18 s on one H200.", "HSE06 single point of a reference in our DFT code, 2 runs (1 atoms): 15 to 20 s each on 8 vCPUs (AMD EPYC).", "r²SCAN+rVV10 single point, with a search for lower states, in our DFT code, 4 runs (54 atoms): 37 to 80 s each on 8 vCPUs (AMD EPYC).", "r²SCAN+rVV10 single point of a reference in our DFT code, 2 runs (1 atoms): 3 to 4 s each on 8 vCPUs (AMD EPYC).", "G₀W₀ of the host in our DFT code (2 atoms): 5 s on 16 vCPUs (AMD EPYC).", "G₀W₀ of a doped supercell in our DFT code (54 atoms): 107 s on 16 vCPUs (AMD EPYC)."]}